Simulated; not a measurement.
{"material": "amorphous SiO₂/largely crystalline HfO₂ with an oxide layer of 75% Sr and 25% Ba", "family": "dipole layers between amorphous silica and largely crystalline hafnia", "design": {"dopant": "Ba", "codopant": "Sr", "share": 75}, "added_cations_1e14_per_cm2": {"Ba": 1.81, "Sr": 5.44}, "method": "Learned potentials made this structure. NEP89 quenched the two films, and PET-MAD relaxed them, and then, with every mass set to 25 u, melted the middle of the stack at 5000 K, held it at 3200 K for 4.5 ps, cooled it to 1400 K in 9 ps and then to 100 K, and relaxed it. r²SCAN at 500 eV (PAW, Γ point, dipole correction) then relaxed it for up to 12 steps, towards 0.12 eV/Å. Atoms tagged 0 stayed where the potentials put them, and those tagged 2 moved as one body. The undoped stacks' and crystalline oxides' values were calculated beforehand in the DFT code, with the same PAW files. A threshold shift is the vacuum step of a blank, which is the same stack with a layer of HfO₂, less this stack's.", "check_against_measurements": "This method missed its check: for six elements, differences between mean shifts were 0.32 V off, where 0.25 was allowed and predicting no change gives 0.44. That supports a large change's direction, and not its size. The other quantities are unchecked. No measured shift was compared for Ba. Measured with Sr alone, in other stacks: the most negative of five caps of unknown dose (Kirsch et al., Applied Physics Letters, 2008), whose shifts were 0.25 to 0.6 V in size (Sivasubramani et al., VLSI Symposium 2007).", "limits": "There is no silicon channel, gate metal or fixed charge, and the layer was put at the interface by hand. The potentials have no explicit long-range electrostatics. PET-MAD's energies favour large dipoles more than r²SCAN's do, so it probably exaggerates differences between layers. The slab's free faces can set its gap. The melt's height is fixed by an assumed volume for each oxide, which the added thickness mostly repeats.", "note": "This is one small glass. Its step scatters from glass to glass by 0.6 to 1.2 V, depending on the layer, so only the mean of many is a prediction. A state's shares are as the DFT code divides it among the atoms, and another division would give other shares.", "zero_of_the_shifts": "The blank only adds HfO₂ to HfO₂, which should shift nothing, yet its vacuum step lies 0.26 ± 0.05 V from that of the stack with no layer, for an unknown cause. So the zero of these shifts is unsure by about that much, and those from the blank were mostly more negative than the measured ones.", "threshold_shift_of_all_cells_V": {"mean": -1.08, "standard_error": 0.088, "cells": 127, "mean_from_the_stack_with_no_layer": -0.823}, "r2SCAN": {"vacuum_step_hafnia_less_silica_eV": 0.055, "slab_gap_eV": 3.754, "highest_filled_state_shares": {"Si": 0.0, "O": 0.95, "Hf": 0.04, "Sr": 0.01, "Ba": 0.0}, "lowest_empty_state_shares": {"Si": 0.16, "O": 0.68, "Hf": 0.07, "Sr": 0.06, "Ba": 0.03}, "threshold_shift_V": -1.528, "largest_force_left_eV_per_angstrom": 0.125, "dopants": {"Ba": {"effective_coordination_number": 5.24, "oxygen_bond_angstrom": 2.666, "share_of_its_oxygens_on_Si": 0.67, "share_of_its_oxygens_on_Hf": 0.42}, "Sr": {"effective_coordination_number": 5.91, "oxygen_bond_angstrom": 2.537, "share_of_its_oxygens_on_Si": 0.34, "share_of_its_oxygens_on_Hf": 0.72}}, "Si_O_Si_bridges": 43, "oxygens_on_one_Si": 10, "O_O_bonds": 0}, "structure_from_the_learned_potentials": {"cell_angstrom": [10.5, 10.5, 29.0], "elements": "Si Si O O O O O Si O O Si O O O Si O O O Si O O Si Si O O O O Si O O O O Si O Si O Si O Si O O O O O Si O Si Si Si O O Si Si O O O O O O Si O O O O O Si O Si Si O Si O O O O Hf O Hf Hf Hf O O O O O O Hf Hf Hf O O O Hf Hf Hf O O O O O Hf O O O O Hf Hf O O Hf O Hf O O O Hf Hf O O O Hf Hf O O Hf O Hf Hf O Hf O Hf O O O O O O O O O O O O Sr Sr O O O O O Sr Sr O Ba O Sr Sr Ba O", "tags": "0001110101000000110010010001101100011110110111111000000001011011000101102221221221121121121221121121222211112222121212121211112221221111111122221111111111111111", "positions_angstrom": [[7.484, 8.54, 6.186], [7.099, 0.85, 6.175], [1.597, 6.34, 5.844], [5.508, 0.265, 11.975], [5.43, 4.109, 12.149], [8.322, 8.918, 11.332], [4.735, 9.194, 8.853], [1.78, 7.851, 11.142], [6.748, 2.186, 5.308], [10.092, 0.607, 11.156], [2.865, 2.581, 6.311], [6.34, 3.605, 7.419], [8.898, 7.745, 6.233], [1.711, 3.65, 5.874], [1.023, 4.974, 6.485], [5.766, 0.5, 7.074], [3.385, 2.482, 12.866], [8.025, 4.472, 11.792], [5.43, 6.338, 5.95], [4.28, 2.982, 5.671], [6.767, 2.397, 10.742], [6.027, 9.98, 8.325], [9.657, 0.68, 8.005], [10.334, 3.068, 11.414], [5.428, 6.012, 7.565], [2.886, 7.628, 7.801], [1.308, 4.886, 8.087], [3.785, 3.795, 12.077], [1.633, 6.509, 10.244], [9.919, 5.189, 6.294], [6.647, 0.133, 9.644], [10.127, 5.371, 12.911], [6.574, 5.019, 8.202], [10.076, 2.051, 8.799], [5.82, 3.424, 5.878], [1.777, 1.749, 10.126], [5.782, 1.111, 10.666], [4.43, 4.407, 17.65], [3.667, 6.621, 13.263], [6.456, 7.503, 5.52], [4.418, 1.432, 9.832], [9.945, 5.188, 10.124], [7.07, 8.876, 7.734], [3.157, 5.158, 12.704], [6.648, 3.954, 11.112], [6.405, 4.874, 9.788], [9.684, 4.568, 11.62], [7.805, 0.475, 16.001], [9.599, 9.572, 10.666], [3.097, 2.569, 7.91], [2.08, 8.963, 5.714], [1.762, 10.338, 6.545], [2.645, 7.499, 6.196], [8.332, 1.097, 7.194], [2.472, 10.2, 7.989], [7.482, 9.965, 5.374], [10.321, 6.966, 8.244], [2.817, 8.776, 10.282], [4.007, 6.961, 5.507], [0.587, 5.869, 9.199], [5.129, 7.129, 12.827], [2.395, 1.121, 5.79], [9.521, 9.923, 9.05], [3.419, 3.732, 10.447], [0.201, 0.15, 6.874], [9.241, 6.435, 7.123], [7.943, 5.784, 7.814], [0.18, 1.91, 10.331], [3.154, 8.936, 8.722], [0.388, 8.662, 11.175], [3.155, 2.405, 9.534], [5.884, 4.93, 5.222], [5.511, 4.342, 21.762], [5.513, 7.842, 21.755], [8.039, 0.849, 21.956], [10.055, 9.03, 16.29], [8.036, 7.847, 21.953], [4.255, 0.842, 23.339], [4.741, 0.75, 19.771], [9.504, 4.344, 23.351], [2.785, 7.839, 21.946], [9.608, 2.151, 19.126], [9.483, 10.005, 19.576], [0.264, 0.855, 21.758], [6.828, 2.388, 20.138], [9.111, 7.272, 15.921], [4.256, 4.34, 23.344], [6.092, 9.067, 18.104], [10.143, 2.536, 16.869], [5.544, 2.594, 23.719], [1.087, 9.27, 15.176], [0.26, 4.342, 21.768], [9.505, 7.845, 23.34], [8.074, 5.979, 17.41], [7.938, 0.989, 19.146], [3.105, 2.588, 23.774], [4.255, 2.715, 19.609], [0.502, 0.704, 17.378], [0.296, 9.597, 23.702], [8.166, 1.74, 17.025], [1.673, 9.593, 22.235], [0.262, 7.841, 21.757], [2.789, 0.845, 21.948], [3.106, 9.59, 23.76], [0.612, 8.374, 17.842], [0.771, 0.847, 19.482], [5.463, 4.292, 19.515], [5.879, 0.797, 18.155], [8.355, 6.1, 23.772], [9.508, 0.846, 23.342], [5.515, 0.852, 21.76], [1.669, 2.592, 22.248], [1.337, 3.581, 17.434], [5.544, 9.593, 23.706], [4.616, 6.006, 20.02], [6.921, 6.095, 22.244], [3.091, 2.747, 17.823], [8.036, 4.346, 21.965], [1.55, 6.479, 20.088], [3.106, 6.095, 23.77], [3.337, 7.398, 19.709], [6.923, 9.597, 22.243], [2.88, 0.858, 18.722], [0.056, 2.792, 15.006], [10.372, 8.162, 19.654], [6.792, 9.884, 20.017], [4.253, 7.84, 23.334], [1.668, 6.09, 22.247], [8.357, 9.596, 23.771], [4.783, 6.625, 16.553], [0.295, 6.097, 23.718], [6.92, 2.596, 22.25], [3.757, 1.953, 16.192], [1.56, 9.455, 20.15], [4.339, 9.207, 19.25], [1.518, 2.562, 20.169], [7.084, 4.505, 18.423], [9.13, 6.699, 19.022], [3.261, 7.09, 17.779], [5.011, 8.665, 16.397], [8.357, 2.595, 23.778], [5.544, 6.094, 23.711], [0.296, 2.592, 23.721], [2.785, 4.341, 21.962], [6.154, 3.16, 16.354], [0.048, 4.509, 19.416], [7.826, 9.756, 17.158], [6.537, 5.691, 15.832], [9.379, 4.514, 16.926], [6.552, 0.941, 15.168], [3.544, 6.497, 14.89], [4.5, 0.77, 14.139], [2.701, 9.558, 17.075], [2.478, 7.609, 12.582], [0.652, 0.863, 13.673], [9.098, 0.03, 15.136], [5.969, 8.549, 11.13], [0.786, 5.11, 15.108], [7.786, 6.658, 13.755], [6.364, 7.129, 18.03]]}, "structure_after_r2SCAN": {"cell_angstrom": [10.5, 10.5, 29.0], "elements": "Si Si O O O O O Si O O Si O O O Si O O O Si O O Si Si O O O O Si O O O O Si O Si O Si O Si O O O O O Si O Si Si Si O O Si Si O O O O O O Si O O O O O Si O Si Si O Si O O O O Hf O Hf Hf Hf O O O O O O Hf Hf Hf O O O Hf Hf Hf O O O O O Hf O O O O Hf Hf O O Hf O Hf O O O Hf Hf O O O Hf Hf O O Hf O Hf Hf O Hf O Hf O O O O O O O O O O O O Sr Sr O O O O O Sr Sr O Ba O Sr Sr Ba O", "tags": "0001110101000000110010010001101100011110110111111000000001011011000101102221221221121121121221121121222211112222121212121211112221221111111122221111111111111111", "positions_angstrom": [[7.484, 8.54, 6.186], [7.099, 0.85, 6.175], [1.597, 6.34, 5.844], [5.532, 0.284, 11.942], [5.491, 4.158, 12.139], [8.327, 8.993, 11.351], [4.735, 9.194, 8.853], [1.746, 7.839, 11.117], [6.748, 2.186, 5.308], [10.164, 0.634, 11.149], [2.865, 2.581, 6.311], [6.34, 3.605, 7.419], [8.898, 7.745, 6.233], [1.711, 3.65, 5.874], [1.023, 4.974, 6.485], [5.766, 0.5, 7.074], [3.481, 2.493, 12.734], [8.083, 4.481, 11.783], [5.43, 6.338, 5.95], [4.28, 2.982, 5.671], [6.806, 2.42, 10.722], [6.027, 9.98, 8.325], [9.657, 0.68, 8.005], [10.384, 3.118, 11.382], [5.428, 6.012, 7.565], [2.886, 7.628, 7.801], [1.308, 4.886, 8.087], [3.858, 3.854, 12.033], [1.616, 6.489, 10.227], [9.919, 5.189, 6.294], [6.658, 0.164, 9.614], [10.218, 5.6, 12.661], [6.574, 5.019, 8.202], [10.076, 2.051, 8.799], [5.82, 3.424, 5.878], [1.809, 1.811, 10.127], [5.808, 1.147, 10.65], [4.694, 5.193, 17.281], [3.733, 6.685, 13.147], [6.456, 7.503, 5.52], [4.449, 1.471, 9.81], [9.896, 5.139, 10.0], [7.07, 8.876, 7.734], [3.214, 5.18, 12.713], [6.704, 3.973, 11.111], [6.444, 4.886, 9.784], [9.722, 4.618, 11.54], [8.189, 1.055, 15.595], [9.617, 9.626, 10.684], [3.097, 2.569, 7.91], [2.08, 8.963, 5.714], [1.762, 10.338, 6.545], [2.645, 7.499, 6.196], [8.332, 1.097, 7.194], [2.472, 10.2, 7.989], [7.482, 9.965, 5.374], [10.321, 6.966, 8.244], [2.786, 8.772, 10.265], [4.007, 6.961, 5.507], [0.577, 5.861, 9.18], [5.152, 7.124, 12.584], [2.395, 1.121, 5.79], [9.508, 9.941, 9.058], [3.483, 3.807, 10.398], [0.201, 0.15, 6.874], [9.241, 6.435, 7.123], [7.943, 5.784, 7.814], [0.205, 1.937, 10.314], [3.154, 8.936, 8.722], [0.355, 8.635, 11.123], [3.19, 2.452, 9.536], [5.884, 4.93, 5.222], [5.762, 5.113, 21.374], [5.764, 8.614, 21.367], [8.289, 1.62, 21.568], [10.283, 9.458, 15.751], [8.286, 8.618, 21.565], [4.505, 1.613, 22.951], [5.095, 1.475, 19.365], [9.755, 5.116, 22.963], [3.035, 8.61, 21.558], [9.907, 2.888, 18.775], [9.752, 10.751, 19.185], [0.514, 1.626, 21.37], [7.07, 3.121, 19.754], [9.455, 7.681, 15.394], [4.506, 5.111, 22.956], [6.315, 9.76, 17.603], [10.447, 3.24, 16.54], [5.795, 3.365, 23.331], [1.411, 9.738, 14.801], [0.511, 5.114, 21.38], [9.755, 8.616, 22.952], [8.299, 6.623, 17.052], [8.238, 1.712, 18.825], [3.356, 3.359, 23.386], [4.565, 3.447, 19.172], [1.009, 1.572, 17.055], [0.547, 10.368, 23.314], [8.548, 2.261, 16.684], [1.923, 10.364, 21.847], [0.513, 8.612, 21.369], [3.039, 1.616, 21.56], [3.356, 10.361, 23.372], [0.744, 9.102, 17.419], [1.08, 1.613, 19.131], [5.73, 5.025, 19.18], [6.248, 1.482, 17.725], [8.605, 6.871, 23.384], [9.758, 1.617, 22.954], [5.766, 1.624, 21.372], [1.919, 3.364, 21.86], [1.636, 4.395, 17.006], [5.795, 10.364, 23.318], [4.883, 6.752, 19.649], [7.171, 6.866, 21.856], [3.332, 3.45, 17.464], [8.287, 5.117, 21.577], [1.805, 7.256, 19.711], [3.357, 6.866, 23.382], [3.633, 8.175, 19.397], [7.174, 10.368, 21.855], [3.23, 1.576, 18.394], [0.302, 3.431, 14.671], [10.602, 8.901, 19.272], [7.045, 10.648, 19.646], [4.504, 8.611, 22.946], [1.919, 6.861, 21.859], [8.608, 10.367, 23.383], [4.972, 7.11, 16.328], [0.546, 6.868, 23.33], [7.171, 3.367, 21.862], [4.13, 2.672, 15.893], [1.825, 10.182, 19.731], [4.642, 9.934, 18.864], [1.831, 3.347, 19.757], [7.351, 5.204, 18.096], [9.369, 7.434, 18.621], [3.498, 7.837, 17.476], [5.18, 9.385, 15.985], [8.607, 3.366, 23.39], [5.795, 6.865, 23.323], [0.547, 3.363, 23.333], [3.036, 5.112, 21.574], [6.448, 3.715, 16.04], [0.355, 5.273, 19.02], [8.089, 10.228, 16.603], [6.771, 6.283, 15.519], [9.605, 5.156, 16.618], [6.966, 1.601, 14.751], [3.665, 6.755, 14.758], [4.836, 0.956, 14.193], [2.849, 10.205, 16.835], [2.444, 7.582, 12.544], [1.125, 1.471, 13.473], [9.485, 0.601, 14.742], [5.973, 8.606, 11.067], [0.99, 5.784, 14.843], [8.025, 6.952, 13.386], [6.589, 7.818, 17.627]]}, "run_times": ["melt and quench of 2 cells with the learned potential PET-MAD, 64 runs (160 atoms): 2,636 to 7,212 s each on 4 vCPUs (AMD EPYC, Intel Xeon).", "r²SCAN relaxation, 127 runs (160 atoms): 93 to 1,221 s each on 16 vCPUs (AMD EPYC, Intel Xeon).", "HSE06 single point, 4 runs (160 atoms): 686 to 1,504 s each on 16 vCPUs (AMD EPYC, Intel Xeon)."]}